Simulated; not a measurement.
{"formula": "Li2Mg3Cl8", "space_group": "C2/m", "property": "refractive index and optical absorption", "method": {"name": "r²SCAN by independent particles, moved to HSE06's gap, without excitons, local fields, phonons or spin–orbit coupling", "program": "dft", "known_error": "In our tests on 54 crystals with direct gaps over 1.2 eV, it missed the refractive index measured below the gap by 3% on average, while Abbe numbers were about a quarter too high, and absorption near the edge was often only half the measured."}, "notes": ["The onsets rest on HSE06's gap, which is too narrow in such halides, and leave out excitons, which lower a real edge and so take back part of that error. In our tests on five, that gap lay from 1.5 eV under the measured edge of absorption to 0.3 above it.", "The remaining notes are on the crystal's structure and ground state.", "The gap of a halide in r²SCAN is typically 25 to 35% too narrow, by our tests."], "values": {"refractive_index_at_long_wavelengths": 1.69, "electronic_permittivity": 2.85, "refractive_index_at_589_nm": 1.71, "birefringence_at_long_wavelengths": 0.008, "birefringence_at_589_nm": 0.009, "abbe_number": 51, "onset_of_direct_absorption_at_1_per_μm_eV": 6.95, "onset_above_band_gap_eV": 0.09, "onset_of_direct_absorption_at_10_per_μm_eV": 7.73, "direct_absorption_at_589_nm_per_μm": 0, "efficiency_of_an_ideal_solar_cell_0.5_μm_thick_by_direct_absorption_percent": 0.0}, "structure": {"cell": {"a": 12.055, "b": 7.237, "c": 6.348, "beta": 95.58}, "sites": [["Li", "4i", 0.2871, 0, 0.9385], ["Mg", "2a", 0, 0, 0], ["Mg", "4h", 0, 0.2553, 0.5], ["Cl", "4i", 0.1111, 0, 0.3482], ["Cl", "4i", 0.3841, 0, 0.6302], ["Cl", "8j", 0.123, 0.2361, 0.8504]], "relaxed_in": "r²SCAN", "starting_structure": "a calculated one from the Alexandria database"}, "ground_state": {"method": "r²SCAN", "program": "dft", "energy_above_hull_meV_per_atom": 14, "magnetic_order": "none"}, "notes_on_the_results": {"notes": ["Every transition is moved up by 0.55 eV, which makes the least direct gap 6.88 eV, as in HSE06. The band gap in HSE06 is 6.86 eV, and without phonons nothing is absorbed between the two.", "The transition across r²SCAN's least direct gap, at Γ, is allowed: its Kane energy 2|p|²/m is 3.21 eV, as a mean over polarisations.", "Some polarisation reaches 1 per μm at 6.89 eV, and at 7.13 eV all of them do, a spread of 0.25 eV. The first polarisation lies at 41° from a and the last at 36° from c, 90° apart.", "Up to 14 eV, the mean ε₂, smoothed by 0.1 eV, has a peak of 5.8 at 10.6 eV."]}, "run_times": {"this_property": ["HSE06 single point with band energies (13 atoms, 3×3×3 k-mesh, bands at 6 k-points): 13 s on 16 vCPUs (AMD EPYC).", "r²SCAN single point with independent-particle optics (13 atoms, 72 k-points, 36-point k-mesh for the optics, 103 bands, k·p interpolation between the k-points): 51 s on 4 vCPUs (AMD EPYC).", "r²SCAN single point with independent-particle optics (13 atoms, 72 k-points, 1 k-point for the optics, 35 empty bands): 14 s on 4 vCPUs (AMD EPYC).", "Together these used 7.8 vCPU-minutes."]}}